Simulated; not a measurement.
{"formula": "La2Pd4SnP3", "space_group": "P-4m2", "property": "Mössbauer parameters", "of": {"nucleus": "119Sn"}, "method": {"name": "r²SCAN", "program": "dft", "known_error": "In our tests its isomer shifts missed 27 measured ones by 0.12 mm/s on average, and its splittings were typically a quarter off, and too large for tin(II)."}, "notes": ["The parameters are for atoms at rest. Velocities are for the γ ray of 23.87 keV. The splitting has the sign of eQVzz, for the excited level's tabulated quadrupole moment Q of −132 mb (Stone, IAEA, INDC(NDS)-0833, 2021).", "The isomer shift is against CaSnO₃ or SnO₂, from the density at the nucleus by a straight line that is fitted to the measured shifts of 27 sites. How well it ranks similar crystals hasn't been tested.", "Spin–orbit coupling is left out, which can move the gradients at and beside Sn. In our tests it moved some heavy elements' by next to nothing, and Bi's in Bi₂Se₃ by over half."], "structure": {"cell": {"a": 4.226, "c": 10.698}, "sites": [["La", "2g", 0, 0.5, 0.2313], ["Pd", "1a", 0, 0, 0], ["Pd", "1b", 0.5, 0.5, 0], ["Pd", "2g", 0, 0.5, 0.6501], ["Sn", "1c", 0.5, 0.5, 0.5], ["P", "1d", 0, 0, 0.5], ["P", "2g", 0, 0.5, 0.8721]], "relaxed_in": "r²SCAN", "starting_structure": "a calculated one from the Alexandria database"}, "values": {"sites": {"Sn": {"isomer_shift_mm_per_s": 2.13, "quadrupole_splitting_mm_per_s": 1.95, "Vzz_1e21_V_per_m2": -23.6, "asymmetry": 0, "Vzz_axis": "along c"}}}, "ground_state": {"method": "r²SCAN", "program": "dft", "energy_above_hull_meV_per_atom": 111, "magnetic_order": "none"}, "notes_on_the_results": {"notes": ["By Löwdin's projections, Sn's valence shell holds 1.45 s and 2.60 p electrons, of which the p orbital along the axis of Vzz holds 1.08 electrons, and the two across it 0.76 each on average. These counts move charge from anions to cations, so they compare only between sites with like neighbours, and to about 0.03 electron. In our tests such counts followed large changes of a gradient, but not always those of about 10%. In a few test crystals an s electron was worth about +3.6 mm/s of shift, and a p electron −0.4."]}, "run_times": {"this_property": ["r²SCAN single point with electric field gradients (10 atoms, 2,000 k-points): 26 s on 16 vCPUs (AMD EPYC).", "r²SCAN single point with electric field gradients (10 atoms, 968 k-points): 44 s on 4 vCPUs (AMD EPYC).", "r²SCAN single point (10 atoms, 432 k-points): 32 s on 4 vCPUs (AMD EPYC).", "Together these used 12 vCPU-minutes."]}}